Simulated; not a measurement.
{"formula": "SrIn2NpBr8", "space_group": "P2/m", "property": "refractive index and optical absorption", "method": {"name": "r²SCAN+rVV10 by independent particles, moved to HSE06's gap, without excitons, local fields, phonons or spin–orbit coupling", "program": "dft", "known_error": "We have no test on magnets, and in our tests on 54 other crystals with direct gaps over 1.2 eV, it missed the refractive index measured below the gap by 3% on average."}, "notes": ["In a magnet one shift for all transitions is crude, and those within an ion's own shell, which colour many such crystals, are missing. With Np, spin–orbit coupling could lower the edge by anything from almost nothing to about 1.2 eV, and no value from this spectrum is corrected for that. If p, d or f levels of Np form a band edge, spin–orbit coupling mixes them, which can brighten a weak or forbidden transition, though not one that parity forbids, and can shrink the spread between polarisations. r²SCAN+rVV10 misplaces the f levels of Np, so the transitions from or to them are unreliable.", "Spin–orbit coupling, which is left out, splits a partly filled f shell, and may change the gap and this spectrum markedly.", "The onsets share the error of HSE06's gap. We have no test on such magnets, and in our tests on four magnetic dioxides of actinides HSE06 missed the measured gap by 0.3 eV on average.", "The remaining notes are on the crystal's structure and ground state.", "A partly filled 5f shell has several states in r²SCAN, and a calculation can end in one that is up to 0.1 eV per atom above the lowest, with another gap and another ranking of the magnetic orders.", "The ground state's moments on neptunium are the spins alone, without the orbital moments that spin–orbit coupling brings. The real moments on neptunium, and their order, may be quite different, or they may vanish.", "r²SCAN puts the filled 5f levels of neptunium too high and the empty ones too low, so the real gap may be much wider than r²SCAN's, as it was by 1.5 to 2 eV in our tests of three dioxides.", "r²SCAN+rVV10 can choose the wrong magnetic order, or give one to a crystal that really has none."], "caution": "Some of these results are doubtful; see the notes after them.", "structure": {"cell": {"a": 7.372, "b": 8.867, "c": 6.858, "beta": 93.97}, "sites": [["Sr", "1a", 0, 0, 0], ["In", "2l", 0.5, 0.2491, 0.5], ["Np", "1b", 0, 0.5, 0], ["Br", "2m", 0.2368, 0, 0.3755], ["Br", "2n", 0.1911, 0.5, 0.3513], ["Br", "4o", 0.2321, 0.2712, 0.8792]], "relaxed_in": "r²SCAN+rVV10", "starting_structure": "a calculated one from the Alexandria database"}, "values": {"refractive_index_at_long_wavelengths": 2.12, "electronic_permittivity": 4.5, "refractive_index_at_589_nm": 1.82, "refractive_index_at_589_nm_by_polarisation": {"at 27° from c": 1.69, "at 23° from a": 1.8, "along b": 1.97}, "birefringence_at_long_wavelengths": 0.233, "birefringence_at_589_nm": 0.287, "abbe_number": null, "onset_of_direct_absorption_at_1_per_μm_eV": 1.35, "onset_above_band_gap_eV": 0.03, "onset_of_direct_absorption_at_10_per_μm_eV": 1.49, "direct_absorption_at_589_nm_per_μm": 0.83, "efficiency_of_an_ideal_solar_cell_0.5_μm_thick_by_direct_absorption_percent": 28.0}, "ground_state": {"method": "r²SCAN+rVV10", "program": "dft", "energy_above_hull_meV_per_atom": 135, "magnetic_order": "antiferromagnetic"}, "notes_on_the_results": {"notes": ["Every transition is moved up by 0.62 eV, which makes the least direct gap 1.33 eV, as in HSE06. That is also its band gap, to within 0.02 eV.", "The transition across r²SCAN+rVV10's least direct gap is weak: its Kane energy 2|p|²/m is 0.01 eV, as a mean over polarisations. The first transition at that point whose mean Kane energy is 1 eV or more lies 2.75 eV higher.", "Some polarisation reaches 1 per μm at 1.33 eV, and at 1.48 eV all of them do, a spread of 0.15 eV. The first polarisation lies along b and the last at 33° from c, 90° apart.", "Up to 8 eV, the mean ε₂, smoothed by 0.1 eV, has peaks of 2.8 at 1.6 eV, 0.88 at 3.2 eV, 3.8 at 5.0 eV and 4.9 at 6.9 eV.", "Light of 589 nm lies above the direct gap, so the index there is the real part of a complex one, which we haven't tested and which can change fast with the wavelength. The mean index rises by 0.5294 from 656 to 486 nm, for an Abbe number of 1.6, which doesn't count, since the crystal absorbs at or near those wavelengths.", "Sunlight (AM1.5G) offers 35.5 mA/cm² above the band gap of 1.32 eV, of which a film 500 nm thick on a mirror, with no reflection at its front, absorbs 29.9. With only the radiative loss of a perfect absorber with that gap, a film's efficiency would be 28.0%."]}, "run_times": {"this_property": ["HSE06 single point with band energies (24 atoms, 12 k-points, bands at 6 k-points, spin-polarised): 18 min on 32 vCPUs (Intel Xeon).", "PBEsol+U single point, 2 runs (24 atoms, 4 k-points, spin-polarised): 46 to 99 s each on 4 vCPUs (Intel Xeon).", "PBEsol+U single point (24 atoms, 4 k-points, spin-polarised): 65 s on 16 vCPUs (Intel Xeon).", "PBEsol+U search for the lowest filling of the orbitals (24 atoms, 4 k-points, spin-polarised, light settings): 12 min on 4 vCPUs (Intel Xeon).", "HSE06 single point with band energies, with its SCF unconverged, 2 runs (24 atoms, 12 k-points, bands at 6 k-points, spin-polarised): 3.9 to 7.3 min each on 32 vCPUs (Intel Xeon).", "r²SCAN+rVV10 single point with independent-particle optics, 2 runs (24 atoms, 64 k-points, spin-polarised): 2.6 min (1 k-point for the optics, 75 empty bands) and 87 min (184 empty bands, k·p interpolation between the k-points) on 16 vCPUs (Intel Xeon).", "Together these used 41 vCPU-hours."]}}